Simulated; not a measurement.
{"formula": "CaPtInGa", "space_group": "C2/m", "property": "electric field gradients and quadrupole couplings", "method": {"name": "r²SCAN", "program": "dft", "known_error": "These runs use's own PAW data, which differ from the ground state's."}, "notes": ["The gradients are for atoms at rest. Vzz is the tensor's principal value of largest size. A coupling is the size of eQVzz/h, for the isotope's tabulated quadrupole moment Q (Stone, IAEA, INDC(NDS)-0833, 2021).", "Spin–orbit coupling is left out, which can move the gradients at and beside Pt and In. In our tests it moved some heavy elements' by next to nothing, and Bi's in Bi₂Se₃ by over half.", "We haven't compared a gradient at Pt with measurement, so the known error doesn't cover it."], "caution": "Some of these results are doubtful; see the notes after them.", "structure": {"cell": {"a": 10.39, "b": 4.319, "c": 7.455, "beta": 91.37}, "sites": [["Ca", "4i", 0.0694, 0, 0.2733], ["Pt", "4i", 0.2131, 0, 0.7262], ["In", "4i", 0.3556, 0, 0.0503], ["Ga", "4i", 0.3532, 0, 0.4437]], "relaxed_in": "r²SCAN", "starting_structure": "a calculated one from the Open Quantum Materials Database"}, "values": {"sites": {"Ca": {"Vzz_1e21_V_per_m2": 3.06, "asymmetry": 0.96, "isotope": "43Ca", "quadrupole_coupling_size_MHz": 3.02, "highest_NQR_line_MHz": 0.584}, "Pt": {"Vzz_1e21_V_per_m2": 11.2, "asymmetry": 0.78, "Vzz_axis": "at 44° to its shortest bond (to Ga)"}, "In": {"Vzz_1e21_V_per_m2": 7.61, "asymmetry": 0.69, "isotope": "115In", "quadrupole_coupling_size_MHz": 142, "highest_NQR_line_MHz": 22.7}, "Ga": {"Vzz_1e21_V_per_m2": 6.23, "asymmetry": 0.33, "isotope": "69Ga", "quadrupole_coupling_size_MHz": 25.7, "highest_NQR_line_MHz": 13.1}}}, "ground_state": {"method": "r²SCAN", "program": "dft", "energy_above_hull_meV_per_atom": 0, "magnetic_order": "none"}, "notes_on_the_results": {"notes": ["By Löwdin's projections in the DFT code, Pt's d orbitals hold 9.05 electrons, and dxy + dx²−y² − (dxz + dyz)/2 − dz² is −0.06, with z along the axis of Vzz. These counts move charge from anions to cations, so they compare only between sites with like neighbours, and to about 0.03 electron. A positive imbalance makes Vzz more positive, but uneven p orbitals, which aren't counted, often outweigh it.", "The gradient at Pt is what is left of large parts that cancel.", "At Ca, In and Ga, a coarser mesh of k-points may change the gradient by up to a quarter, or by 0.04 × 10²¹ V/m² where it is small.", "Where the asymmetry is near 1, Vzz's sign and axis say little."]}, "run_times": {"this_property": ["r²SCAN single point with electric field gradients (8 atoms, 2,520 k-points): 62 s on 16 vCPUs (Intel Xeon).", "r²SCAN single point with electric field gradients on a coarser k-mesh as a check (8 atoms, 1,296 k-points): 76 s on 4 vCPUs (Intel Xeon).", "r²SCAN single point (8 atoms, 540 k-points): 15 s on 16 vCPUs (AMD EPYC).", "Together these used 26 vCPU-minutes."]}}